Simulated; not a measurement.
{"formula": "Hf4C3N", "space_group": "Pm-3m", "property": "optical response and colour of a metal", "method": {"name": "r²SCAN", "program": "dft", "known_error": "In our tests on 21 metals, its reflectance near 633 nm missed the measured one by 4 percentage points in the median, but by 19 to 28 in copper, TiN and AuAl₂, and in an earlier test by 38 in VN."}, "notes": ["The spectrum is that of independent particles, without local fields or spin–orbit coupling. The free electrons' damping isn't calculated, but taken as 0.1 eV. The transitions between bands are smeared by 0.1 eV, and their lifetimes, which would smooth peaks and dips, are left out.", "A reflectance is a flat surface's at normal incidence, and the colour is that of its mirror reflection in daylight. They and ε are means over polarisations. The film is free-standing and has that mean ε, and the sunlight is AM1.5G. The sphere is far smaller than the wavelength, and a value for a range is a mean over photon energy.", "The lowest plasmon is taken as the first energy at which ε₁ rises through zero with an ε₂ under 2, or under 5 if that zero is sharp. The strongest peak of energy loss can lie far higher. Over 8 eV ε₁ often grazes zero, so the plasmon can be many eV wide, and another zero could have counted. Its energy hasn't been tested against measurement."], "structure": {"cell": {"a": 4.612}, "sites": [["Hf", "1a", 0, 0, 0], ["Hf", "3c", 0, 0.5, 0.5], ["C", "3d", 0.5, 0, 0], ["N", "1b", 0.5, 0.5, 0.5]], "relaxed_in": "r²SCAN", "starting_structure": "a calculated one from the Alexandria database"}, "values": {"unscreened_plasma_energy_of_free_electrons_eV": 5.04, "lowest_plasmon_eV": 21.8, "interband_onset_eV": 0.36, "reflectance_percent": {"450 nm": 33, "550 nm": 33, "633 nm": 34, "650 nm": 35}, "permittivity_at_633_nm": {"ε1": 3.6, "ε2": 8.8}, "interband_ε2": {"0.5 eV": 18, "0.75 eV": 17, "1 eV": 11, "1.25 eV": 7.5, "1.5 eV": 7.5, "2 eV": 8.4, "3 eV": 8.5, "5 eV": 8.4}, "colour_CIELAB": {"L*": 64, "a*": 1, "b*": 0, "C*": 2}, "sunlight_absorbed_by_an_opaque_piece_percent": 53, "daylight_through_a_10_nm_film_percent": 45, "absorption_of_a_small_sphere_in_water_um2_per_um3": {"400 to 700 nm": 15, "700 to 1350 nm": 12}, "mean_interband_ε2_from_800_to_2500_nm": 14}, "ground_state": {"method": "r²SCAN", "program": "dft", "energy_above_hull_meV_per_atom": 2, "magnetic_order": "none"}, "notes_on_the_results": {"notes": ["The DFT code found the electrons' ground state again for the spectrum, with its own PAW datasets, at the structure that an earlier build had relaxed. The spectrum's ε₁ includes, at each photon energy, the part from the empty bands above those that are summed, and from the atoms' cores where their datasets allow that.", "The mean ε₁ first rises through zero at 1.52 eV, but with an ε₂ of 8.3 that is too damped to count as a plasmon. The lowest zero that is sharp, or has little loss, is the plasmon at 21.80 eV.", "Up to 8 eV, the mean ε₂ of the transitions between bands has local peaks of 29 at 0.6 eV and 10 at 5.6 eV. It first reaches 1 at 0.36 eV. A clear window, in which it stays under 1 just above the plasmon, is looked for only where the plasmon lies under 5 eV.", "Between 0.5 and 5 eV, a small sphere of it in water absorbs with its most prominent peak at 1.37 eV, where its cross-section for each volume is 18 μm² per μm³ and ε is −2.7 + 8.3i. By 5 eV that cross-section has risen further, to 31. The sphere's plasmon needs ε₁ near −3.5 and a small ε₂."]}, "run_times": {"this_property": ["r²SCAN single point with independent-particle optics (8 atoms, 686 k-points, 54 empty bands, k·p interpolation between the k-points): 10 s on 16 vCPUs (Intel Xeon)."]}}